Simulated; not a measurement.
{"material": "amorphous Zn₆₇Ge₂₅Ga₈ oxide", "nominal_atomic_percent": {"Ga": 3.49, "Ge": 10.92, "O": 56.33, "Zn": 29.26}, "how_its_cells_were_made": "The learned potential PET-MAD-S 1.6 cooled 6 melts of about 103 atoms (starting temperature 3200 to 3700 K) at 71 to 81 K/ps, with its pressure corrected to DFT's, to 45% of their starting temperature, and then to 300 K in a few ps. VASP, in r²SCAN+rVV10 without spin, then relaxed each glass's atoms and volume at 0 K. Springs kept the hot anions from pairing. So fast a quench leaves more disorder than a real glass has, and the composition may really crystallise or unmix.", "cell": "Number 5 of 6. One cell's values scatter about the glass's.", "atoms_in_the_cell": {"Ga": 4, "Ge": 11, "O": 58, "Zn": 30}, "structure": {"method": "A learned potential's quench, last relaxed in r²SCAN+rVV10 by our DFT code.", "cubic_cell_side_angstrom": 10.927, "positions_angstrom": {"Ga": [[4.04, 3.66, 5.56], [0.44, 3.55, 3.1], [8.88, 9.02, 9.42], [9.94, 4.8, 0.73]], "Ge": [[5.06, 4.7, 8.37], [5.11, 0.82, 5.36], [0.48, 9.48, 7.84], [7.73, 6.63, 0.06], [9.03, 4.7, 5.0], [2.03, 5.58, 0.41], [3.51, 2.97, 10.55], [0.7, 0.51, 3.04], [5.16, 7.78, 7.4], [10.14, 2.78, 8.96], [5.95, 5.34, 4.2]], "O": [[10.37, 0.24, 1.85], [3.45, 6.08, 1.24], [7.88, 5.34, 3.85], [0.83, 10.09, 4.15], [6.77, 7.53, 6.97], [0.48, 8.49, 1.64], [9.1, 6.43, 1.14], [10.66, 1.58, 10.14], [5.69, 10.33, 4.55], [8.37, 9.63, 0.1], [0.05, 1.9, 3.93], [2.04, 3.93, 10.73], [4.33, 3.42, 7.43], [1.31, 6.12, 6.69], [6.8, 4.58, 8.21], [10.76, 9.12, 9.44], [1.8, 6.89, 3.82], [6.03, 4.23, 5.57], [9.95, 3.38, 1.88], [0.35, 3.09, 7.69], [2.58, 10.15, 10.65], [7.71, 1.98, 0.0], [2.19, 3.81, 2.86], [7.02, 5.03, 0.05], [4.54, 2.18, 4.4], [2.96, 1.81, 9.37], [1.97, 8.58, 7.73], [3.66, 9.02, 2.8], [6.29, 7.42, 0.64], [8.74, 10.87, 4.94], [4.63, 4.26, 10.01], [9.67, 4.26, 9.91], [3.76, 0.56, 6.52], [8.69, 3.05, 5.4], [5.37, 10.59, 0.95], [8.35, 7.21, 9.41], [5.27, 4.7, 2.73], [4.72, 9.1, 8.46], [10.73, 4.72, 4.45], [9.23, 5.64, 6.48], [0.6, 5.53, 1.44], [9.86, 7.56, 4.24], [2.27, 3.08, 5.74], [1.69, 6.79, 10.12], [8.2, 10.28, 8.31], [7.61, 1.33, 2.62], [8.5, 2.39, 8.32], [4.3, 6.28, 8.06], [10.29, 8.84, 6.68], [4.35, 2.36, 1.03], [1.09, 0.2, 7.85], [7.99, 9.01, 2.65], [2.27, 0.85, 2.34], [6.41, 1.3, 6.47], [4.08, 8.19, 6.01], [3.96, 5.4, 4.9], [5.63, 0.9, 9.41], [6.11, 7.11, 4.11]], "Zn": [[7.9, 6.21, 7.74], [7.62, 3.6, 9.87], [9.65, 9.35, 1.54], [3.44, 2.39, 2.77], [2.13, 6.71, 8.31], [3.5, 10.43, 1.56], [8.0, 7.35, 3.6], [0.07, 6.88, 2.79], [4.59, 10.32, 10.02], [7.93, 10.9, 6.61], [6.7, 9.25, 1.12], [4.55, 1.56, 8.09], [4.86, 8.55, 4.13], [1.41, 0.66, 9.93], [1.68, 1.74, 6.93], [10.02, 9.46, 4.78], [8.92, 1.75, 3.99], [1.33, 8.64, 10.83], [3.12, 5.51, 3.1], [3.33, 9.76, 7.15], [6.21, 1.48, 1.14], [5.35, 5.57, 1.02], [9.28, 1.64, 1.07], [1.86, 8.72, 3.15], [7.33, 10.59, 3.5], [2.72, 6.81, 5.51], [7.27, 3.08, 6.74], [0.87, 4.3, 6.22], [10.62, 7.0, 5.99], [7.55, 0.78, 9.42]]}}, "density": {"method": "The volume that VASP's r²SCAN+rVV10 gave after the learned potential's quench.", "known_error": "It was 4% from the measured density (root mean square) in 45 oxide glasses and dense films.", "g_per_cm3": 5.05}, "thermal_conductivity": {"method": "Calculated by the harmonic theory of Allen and Feldman, in r²SCAN+rVV10 without spin, by our plane-wave PAW DFT code. That relaxed the cell's atoms again at its volume, to 0.003 eV/Å, and found its force constants by perturbation theory, at 500 eV and Γ. They were interpolated to 4×4×4 wavevectors, with the long-ranged forces of the Born charges. A mode's diffusivity sums its couplings to the others by the heat flux, and we gave that sum's delta function a Gaussian's standard deviation of 0.93 meV, which is four spacings of the lower half of the modes. The modes have Bose–Einstein statistics, and the structure is frozen at every temperature. Anharmonicity, the long free paths of sound waves, any electrons' heat and a film's interfaces are left out.", "known_error": "It usually reads low, and it failed its check on films. For about 55 bulk oxide glasses at room temperature, it gave a median 0.8 of the measured value, and 0.65 to 1.1 for eight in ten. About a quarter of those were measured as diffusivities, which we multiplied by our own heat capacities. For 19 oxide and nitride films the median was 0.8 too, but that range was 0.5 to 1.6, and it predicted the changes between one laboratory's films no better than assuming none. In–Zn and In–Ga–Zn oxides read 0.45 to 0.75, and no oxide of Hf or Zr could be checked. Other temperatures are nearly unchecked, and the cold values can be much lower still, as Si₃N₄'s was at 100 K.", "cautions": ["Some of these results are doubtful; see the notes after them."], "at_300_k_w_per_m_k": 0.7, "along_x_y_and_z_at_300_k_w_per_m_k": [0.702, 0.729, 0.668], "by_temperature_w_per_m_k": {"100 K": 0.442, "150 K": 0.554, "200 K": 0.622, "250 K": 0.668, "300 K": 0.7, "400 K": 0.739, "500 K": 0.76, "600 K": 0.773}, "notes_on_the_results": {"cautions": ["In this cell, the Bragg reflections are near or over our limit for a glass, so there may be some crystalline order."]}}, "dielectric_response": {"method": "Perturbation theory in r²SCAN+rVV10 by our DFT code, on a shifted 2×2×2 mesh, with the ions' part from the harmonic modes at Γ. One soft mode can dominate that part in a cell.", "known_error": "These weren't themselves checked against measurements. In 356 oxide cells both constants were a median 2% above those of a method in VASP, whose static constant erred by about 25% against measured oxides. That one was 1.6 to 1.8 times too high for five of nine films with much La or Zr, and only 0.4 to 0.6 of the four highest measured constants, those of Nb₂O₅, SrTa₂O₆, LaLuO₃ and a bismuth borate.", "electronic_dielectric_constant": 3.64, "static_dielectric_constant": 11.0, "mean_born_charges_e": {"Ga": 2.91, "Ge": 3.24, "O": -1.91, "Zn": 2.12}}, "run_times": ["r²SCAN+rVV10 relaxation, perturbation theory with a field and Allen–Feldman sums in our DFT code (103 atoms): 604 s on 16 vCPUs (AMD EPYC)."]}